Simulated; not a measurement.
{"formula": "Gd2USe5", "space_group": "Pnma", "property": "altermagnetism and spin splitting", "method": {"name": "r²SCAN", "program": "dft", "known_error": "Its classing of a given order agreed with a second analysis for all 137 antiferromagnets in our tests, and r²SCAN overstated the largest splitting by 40% in the one metal that we set against photoemission (Yang et al., arXiv:2405.12575)."}, "notes": ["These values belong to the calculated collinear order, which may well not be the real one, and another order would have others.", "The remaining notes are on the crystal's structure and ground state.", "A partly filled 5f shell has several states in r²SCAN, and a calculation can end in one that is up to 0.1 eV per atom above the lowest, with another gap and another ranking of the magnetic orders.", "The moments on uranium are the spins alone, without the orbital moment, which opposes the spin and is usually as large or larger. The real moments on uranium, and their order, may be quite different, or they may vanish.", "r²SCAN puts the filled 5f levels of uranium too high and the empty ones too low, so the real gap may be much wider than r²SCAN's.", "The ground state's band edges weren't searched for again with spin–orbit coupling, so its gap with that may be too wide. The ground state's two gaps alone don't show whether spin–orbit coupling has inverted the bands.", "With spin–orbit coupling a gap in r²SCAN is usually too narrow, unless the bands are inverted, so it needn't be nearer the real one than the gap without.", "r²SCAN can choose the wrong magnetic order, or give one to a crystal that really has none."], "caution": "The crystal's structure or ground state is in some doubt; see the notes after the results.", "structure": {"cell": {"a": 12.313, "b": 8.353, "c": 7.807}, "sites": [["Gd", "8d", 0.1797, 0.0028, 0.0144], ["U", "4c", 0.4891, 0.25, 0.0791], ["Se", "4c", -0.0003, 0.25, 0.0385], ["Se", "4c", 0.2163, 0.25, 0.2971], ["Se", "4c", 0.3169, 0.25, 0.8255], ["Se", "8d", 0.1002, 0.0453, 0.6613]], "relaxed_in": "r²SCAN", "starting_structure": "a calculated one from the Materials Project"}, "values": {"is_altermagnet": true, "largest_spin_moment_within_a_sphere_μB": 7.01, "wave_type": "d", "mean_splitting_in_the_top_1_eV_of_filled_states_eV": 0.011, "mean_splitting_in_the_bottom_1_eV_of_empty_states_eV": 0.002, "largest_splitting_in_those_filled_states_eV": 0.163, "is_clearly_below_other_sorts_of_order": false, "best_other_order_less_best_altermagnet_meV_per_magnetic_atom": 0.1}, "ground_state": {"method": "r²SCAN", "program": "dft", "energy_above_hull_meV_per_atom": 8, "magnetic_order": "antiferromagnetic", "kind_of_order_is_decided_in_this_method": false}, "notes_on_the_results": {"notes": ["In the calculated order, U spins are parallel out to 4.36 Å, and opposed in all of the U–U pairs at 6.71 Å and in none at 7.79 Å. In the calculated order, Gd spins are parallel out to 4.22 Å, and opposed in all of the Gd–Gd pairs at 4.27 Å and in all at 4.43 Å. The real crystal's pattern can be another.", "It is an altermagnet, of d-wave type. No translation or inversion takes one spin's atoms to the other's, but a twofold screw rotation does. So the two spins' bands are split, with a sign that changes across two surfaces through Γ. Of the orders that were searched, the best that isn't an altermagnet lies within 1 meV per Gd or U atom of it, which is too close to rank. An order that alternates from cell to cell is no altermagnet. For each of the 7 distinct ways to double the cell, the one that is most like this order was also run, with no atom moved from this order's own relaxed structure. The lowest of those, which alternates across the (100) planes, lies 2.2 meV per Gd or U atom higher. The energy that is given for the best other order counts the lowest of the doubled cells too.", "The splittings leave out spin–orbit coupling, and are between each band and the same band of the other spin at its k-point. A mean splitting is over a mesh of 251 k-points that is skewed to keep off the planes where symmetry allows no splitting. The largest splitting found in the top 1 eV of the filled states is 0.16 eV, between −0.89 and −0.73 eV from the valence top, at a point near k = (0.17, 0.04, 0.11). Bands are paired in order of energy, which understates a splitting where they cross. Here k is in the reciprocal axes of the conventional cell.", "The remaining notes are on the crystal's structure and ground state.", "The magnetic order is undecided, since the lowest states are too close to rank with confidence.", "The gap depends on the order: in r²SCAN and on the same k-points, another state, with a net moment of 2.0 μB per formula unit, has a gap that is 0.07 eV narrower."]}, "run_times": {"this_property": ["r²SCAN single point with band energies (32 atoms, 64 k-points, bands at 125 k-points, spin-polarised): 7.7 min on 16 vCPUs (AMD EPYC).", "r²SCAN single point, 8 runs (spin-polarised): from 83 s to 11 min (both of those: 64 atoms, 16 k-points) on 16 vCPUs, summing to 27 min.", "Together these used 9.2 vCPU-hours."]}}